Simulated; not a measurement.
{"formula": "HfGeTe", "space_group": "P4/nmm", "property": "electron–phonon coupling and superconductivity", "method": {"name": "Harmonic phonons and their coupling to the electrons by linear response in r²SCAN, without spin–orbit coupling, and then the isotropic Eliashberg equations, with an assumed μ* of 0.13, the conventional value (arXiv:cond-mat/9604124), which we take at the phonons' root mean square energy", "program": "dft", "known_error": "In our tests on 39 superconductors it gave 0.3 to 5.5 times the measured transition temperature, and typically 1.3 times, on 20 its λ was typically 1.5 times the value inferred from experiment, and a few metals that hardly superconduct, or don't, got transitions of up to 12 K."}, "notes": ["The mesh of phonons stands for a supercell 11 Å wide. The electrons' smearing of 0.4 eV, with which the phonons were calculated, can hide a weak charge-density wave. For the sums over the Fermi surface, the phonons and their coupling were interpolated onto a much denser mesh.", "A transition temperature of zero means that none was found down to 0.1 K."], "caution": "Some of these results are doubtful; see the notes after them.", "values": {"electron_phonon_coupling_lambda": 0.18, "lambda_by_the_element_that_moves": {"Hf": 0.05, "Ge": 0.09, "Te": 0.04}, "three_lowest_branches_share_of_lambda_percent": 14, "most_strongly_coupled_share_of_the_zone_that_gives_half_of_lambda_percent": 34, "superconducting_temperature_K": 0.0, "superconducting_temperature_at_other_mu_star_K": {"0.10": 0, "0.16": 0}, "superconducting_temperature_anisotropic_K": 0.0, "sommerfeld_coefficient_with_phonon_enhancement_mJ_per_K2_per_mol_of_formula_units": 1.7, "states_of_both_spins_at_fermi_level_per_eV_per_atom": 0.2, "plasma_energy_eV": 3.7, "root_mean_square_fermi_speed_1e6_m_per_s": 0.79, "coupling_weighted_logarithmic_mean_phonon_energy_meV": 17, "coupling_weighted_root_mean_square_phonon_energy_meV": 20, "lambda_times_mean_square_phonon_energy_meV2": 72, "phonon_energy_below_which_half_of_lambda_lies_meV": 18, "highest_phonon_energy_meV": 28}, "structure": {"origin_choice": 2, "cell": {"a": 3.731, "c": 10.238}, "sites": [["Hf", "2c", 0.25, 0.25, 0.2075], ["Ge", "2a", 0.75, 0.25, 0], ["Te", "2c", 0.25, 0.25, 0.6617]], "relaxed_in": "r²SCAN", "starting_structure": "a measured one from the Crystallography Open Database"}, "ground_state": {"method": "r²SCAN", "program": "dft", "energy_above_hull_meV_per_atom": 0, "magnetic_order": "none"}, "notes_on_the_results": {"notes": ["With an eighth of the points on the mesh for the Fermi surface, λ comes out 2% lower. The full mesh's density of states is within 3% of the converged one. The phonons' own mesh wasn't refined. At q = (0.5, 0, 0), q = (0.5, 0, 0.5), q = (0.5, 0.5, 0) and q = (0.5, 0.5, 0.5) in the reciprocal axes of the cell that is given, where a distortion would double the primitive cell, the phonons are merely interpolated, so an instability there could be missed.", "The remaining notes are on the crystal's structure and ground state.", "The crystal's relaxation moved far from the starting structure.", "Its volume ends 12% larger and its cell's c ends 20% longer than in the measured structure from which it began, which is beyond the usual error."]}, "run_times": {"this_property": ["r²SCAN single point (6 atoms, 72 k-points): 7 s on 4 vCPUs (Intel Xeon).", "r²SCAN relaxation (6 atoms, 256 k-points, 5 steps): 21 s on 4 vCPUs (Intel Xeon).", "r²SCAN relaxation (6 atoms, 588 k-points, 6 steps): 7 s on 16 vCPUs (AMD EPYC).", "r²SCAN DFPT electron–phonon coupling with its ground state, Boltzmann resistivity and Eliashberg equations (6 atoms, 486 k-points, 18-point q-mesh, 9,216-point fine k- and q-mesh): 15 min on 60 vCPUs (Intel Xeon).", "Together these used 15 vCPU-hours."]}}